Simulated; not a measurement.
{"formula": "PbS", "space_group": "Fm-3m", "property": "a dopant's or impurity's charge states, levels and formation energy", "of": {"defect": "Ru on Pb's site"}, "series": ["Guests on Pb's site in PbS (Fm-3m)", "Ru on Pb's site in different crystals"], "results": {"r²SCAN+rVV10": {"method": {"name": "r²SCAN+rVV10 supercell at one k-point, searched from several starting structures in PBEsol, corrected for its size, and set against HSE06's band edges, with the energies of the states that are stable or nearly so from a larger supercell of 128 atoms at four k-points", "program": "VASP 6.6.1 for the supercells and the alignment of the band edges, and our DFT code for the host's permittivities, gap in HSE06 and competing phases, with our own scripts for the search, the relaxations and the size correction", "known_error": "As it's run here, against 33 measured levels of 4d and 5d metals on a site (21 in Si or Ge), this method was 0.18 eV off on average, or 14% of the gap (35% at worst), and mostly too high, where guessing mid-gap is 26% off. Any that it didn't find in the gap (5) count as at its edge. That passed our mark. For impurities of all sorts it missed our pass mark in Ge, since it lacked over a fifth of the levels and it often mistook the change from one guest to another: 29 levels were 24% of the gap off on average, and mostly too high. The tests of the method as it's run here weren't blind: the calculation, and our rules for which values count, were refined after results on those cases had been seen, though nothing was fitted to them. Formation energies were checked only for 8 interstitial 3d metals in Si, and were 0.43 eV (16%) from measured ones on average, and mostly too low.", "formation_energies": "They are VASP's, all lowered by 0.03 eV, which is our DFT code's difference from it on single points at a charge of +1, each with its own elements. That is because VASP's PAW files here are lighter."}, "values": {"host_band_gap_in_HSE06_eV": 0.8, "stable_charges": [3, 2, 1, 0], "transition_levels": [{"charges": "+3/+2", "above_valence_band_eV": 0.03, "below_conduction_band_eV": 0.78}, {"charges": "+2/+1", "above_valence_band_eV": 0.22, "below_conduction_band_eV": 0.58}, {"charges": "+1/0", "above_valence_band_eV": 0.58, "below_conduction_band_eV": 0.23}], "formation_energy_with_fermi_level_at_valence_band_top_eV": {"+3": 1.61, "+2": 1.64, "+1": 1.86, "0": 2.44, "-1": 3.63, "-2": 4.35, "-3": 5.36, "-4": 6.44}, "formation_energy_with_fermi_level_in_mid_gap_eV": 2.27, "growth_for_these_energies": {"favours_the_defect": "most", "chemical_potentials_from_elements_at_0_K_eV": {"Ru": 0.0, "Pb": -0.23}, "in_equilibrium_with": ["elemental Ru", "solid RuS₂ from the Materials Project"]}, "unpaired_electrons": {"+3": 3, "+2": 2, "+1": 1, "0": 0}, "capture_of_a_carrier": {"check_of_the_relaxation_energy": {"method": "r²SCAN+rVV10 in VASP, on its own structures, corrected for each cell's size", "in_the_first_supercell_at_one_k_point_eV": 0.17, "in_128_atoms_with_four_k_points_eV": 0.15}, "charge_before": 0, "captures": "hole", "zero_phonon_line_eV": 0.58, "relaxation_energy_eV": 0.17, "mean_phonon_energy_meV": null, "huang_rhys_factor": null, "classical_barrier_to_nonradiative_capture_eV": null, "emission_peak_if_radiative_eV": 0.4, "emission_width_at_300_K_eV": 0.22}}, "bader_charges": {"method": "Bader's partition of r²SCAN+rVV10's density in our DFT code, on VASP's structures and spins, in units of e. They are usually much smaller than formal charges.", "by_the_cell's_charge": {"+3": {"guest": 1.03, "atom_that_it_replaces": 1.06, "nearest_neighbours": [{"element": "S", "count": 6, "mean_charge": -0.86, "in_the_perfect_crystal": -1.06}]}, "+2": {"guest": 0.96, "atom_that_it_replaces": 1.06, "nearest_neighbours": [{"element": "S", "count": 6, "mean_charge": -0.9, "in_the_perfect_crystal": -1.06}]}, "+1": {"guest": 0.87, "atom_that_it_replaces": 1.06, "nearest_neighbours": [{"element": "S", "count": 6, "mean_charge": -0.93, "in_the_perfect_crystal": -1.06}]}, "0": {"guest": 0.69, "atom_that_it_replaces": 1.06, "nearest_neighbours": [{"element": "S", "count": 6, "mean_charge": -0.96, "in_the_perfect_crystal": -1.06}]}}}, "second_code": {"method": "Our DFT code repeated the stable states in r²SCAN+rVV10 as single points on VASP's structures and spins, with its own PAW files and its own energies of the elements. It then searched each for a lower electronic state, with the spin free and the atoms held. The structures, the band edges, any change in a larger supercell and any hydrogen-like estimate are taken from the first calculation, so those aren't checked.", "levels_above_valence_band": {"(+3/+2)": {"VASP_eV": 0.03, "dft_eV": 0.03, "difference_as_percent_of_the_gap": 0.1}, "(+2/+1)": {"VASP_eV": 0.22, "dft_eV": 0.21, "difference_as_percent_of_the_gap": -1.5}, "(+1/0)": {"VASP_eV": 0.58, "dft_eV": 0.59, "difference_as_percent_of_the_gap": 1.4}}, "formation_energy_from_the_elements_in_mid_gap": {"VASP_eV": 2.52, "dft_eV": 2.49, "difference_as_percent": -1.2}, "search_by_charge": {"+3": "It found no state more than 0.05 eV lower.", "+2": "It found no state more than 0.05 eV lower.", "+1": "It found no state more than 0.05 eV lower.", "0": "It found no state more than 0.05 eV lower."}}, "g0w0": {"method": "Our DFT code ran G₀W₀ from r²SCAN, without spin–orbit coupling, on the host's own cell, with a k-mesh of 4×4×4, and on the defect's closed shells, with the supercell's 54 sites and one k-point. A closed shell's quasiparticle gives the level with the atoms held, and our own code corrects that for the cell's size, taking its charge as a point. VASP's energy of the relaxation that follows is added where an electron leaves, and subtracted where one arrives. A level that takes several electrons at once is the mean of its steps. These levels weren't converged in the cell's size or checked against measurements, and a d or f level can depend strongly on the functional from which G₀W₀ starts.", "host's_gap_eV": 0.97, "levels": {"(+1/0)": {"r²SCAN+rVV10's_level_as_percent_of_HSE06's_gap": 72, "G₀W₀'s_level_above_its_valence_band_eV": 0.8, "as_percent_of_its_gap": 83, "steps": [{"from_charge": 0, "to_charge": 1, "G₀W₀'s_level_with_the_atoms_held_eV": 0.61, "r²SCAN+rVV10's_relaxation_energy_eV": 0.17, "change_in_a_larger_supercell_eV": 0.03}]}}}}, "HSE06": {"method": {"name": "HSE06 supercell at one k-point, with the atoms relaxed from where r²SCAN+rVV10 left them after a search in PBEsol, and corrected for its size, with r²SCAN+rVV10's changes of energy in a larger supercell of 128 atoms at four k-points", "program": "Our DFT code, after the semilocal runs in VASP 6.6.1, with our own scripts for the search, the relaxations and the size correction", "known_error": "As it's run here, against 33 measured levels of 4d and 5d metals on a site (21 in Si or Ge), this method was 0.12 eV off on average, or 10% of the gap (32% at worst), and mostly too high, where guessing mid-gap is 26% off. Any that it didn't find in the gap (6) count as at its edge. That passed our mark. For impurities of all sorts it missed our pass mark in Ge, since it lacked over a fifth of the levels and it often mistook the change from one guest to another: 30 levels were 24% of the gap off on average, and mostly too high. The tests of the method as it's run here weren't blind: the calculation, and our rules for which values count, were refined after results on those cases had been seen, though nothing was fitted to them."}, "values": {"host_band_gap_eV": 0.8, "stable_charges": [1, 0], "transition_levels": [{"charges": "+1/0", "above_valence_band_eV": 0.49, "below_conduction_band_eV": 0.32}], "capture_of_a_carrier": {"check_of_the_relaxation_energy": {"method": "r²SCAN+rVV10 in VASP, on its own structures, corrected for each cell's size", "in_the_first_supercell_at_one_k_point_eV": 0.17, "in_128_atoms_with_four_k_points_eV": 0.15}, "charge_before": 0, "captures": "hole", "zero_phonon_line_eV": 0.49, "relaxation_energy_eV": 0.21, "mean_phonon_energy_meV": 23, "huang_rhys_factor": 9.1, "classical_barrier_to_nonradiative_capture_eV": 0.09, "emission_peak_if_radiative_eV": 0.28, "emission_width_at_300_K_eV": 0.25}}}, "DD-RSH-CAM": {"method": {"name": "DD-RSH-CAM supercell at one k-point, with the atoms relaxed from where r²SCAN+rVV10 left them after a search in PBEsol, and corrected for its size, with r²SCAN+rVV10's changes of energy in a larger supercell of 128 atoms at four k-points", "program": "Our DFT code, after the semilocal runs in VASP 6.6.1, with our own scripts for the search, the relaxations and the size correction", "known_error": "As it's run here, against 31 measured levels of 4d and 5d metals on a site (21 in Si or Ge), this method was 0.17 eV off on average, or 13% of the gap (32% at worst), and mostly too high, where guessing mid-gap is 25% off. Any that it didn't find in the gap (6) count as at its edge. That passed our mark. It gave no value for 2 more. For impurities of all sorts it missed our pass mark in Ge, since it lacked over a fifth of the levels and it often mistook the change from one guest to another: 30 levels were 23% of the gap off on average, and mostly too high. The tests of the method as it's run here weren't blind: the calculation, and our rules for which values count, were refined after results on those cases had been seen, though nothing was fitted to them."}, "values": {"host_band_gap_eV": 0.59, "stable_charges": [1, 0], "transition_levels": [{"charges": "+1/0", "above_valence_band_eV": 0.35, "below_conduction_band_eV": 0.24}], "capture_of_a_carrier": {"check_of_the_relaxation_energy": {"method": "r²SCAN+rVV10 in VASP, on its own structures, corrected for each cell's size", "in_the_first_supercell_at_one_k_point_eV": 0.17, "in_128_atoms_with_four_k_points_eV": 0.15}, "charge_before": 0, "captures": "hole", "zero_phonon_line_eV": 0.35, "relaxation_energy_eV": 0.21, "mean_phonon_energy_meV": 23, "huang_rhys_factor": 8.9, "classical_barrier_to_nonradiative_capture_eV": 0.02, "emission_peak_if_radiative_eV": null, "emission_width_at_300_K_eV": null}}}}, "agreement": "The functionals r²SCAN+rVV10, HSE06 and DD-RSH-CAM agree that this defect can turn positive (a donor level), but not on its charges: in r²SCAN+rVV10 it is stable at a charge of +3, +2, +1 and 0; in HSE06 and DD-RSH-CAM at +1 and 0. A level counts here however deep it is, and needn't dope the crystal. The one level that can be compared is (+1/0): r²SCAN+rVV10, HSE06 and DD-RSH-CAM put it 72%, 61% and 59% of the way up their gaps, and differ by 13% of the gap. These results aren't independent: the hybrids start from r²SCAN+rVV10's structures and spins, or from each other's, and try no other charge, and r²SCAN+rVV10 takes HSE06's band edges.", "formation_energy_from_the_elements_in_mid_gap": {"about": "The guest comes from its element at 0 K, and any atom that it replaces returns to its own, so no compound limits their chemical potentials. The Fermi level is in the middle of HSE06's gap, and each method has its own lowest charge there. The elements have r²SCAN's structures and magnetic orders in each method, but for weak moments and moves worth under 0.05 eV, and any change that r²SCAN found in a larger supercell is added in each. Unless it's noted otherwise, the r²SCAN and rev-vdW-DF2 values are VASP's, shifted by our DFT code's difference from it on single points in r²SCAN. The HSE06 value comes from the same code and supercells as its levels, with no dispersion forces. The rev-vdW-DF2 value comes from single points in VASP on r²SCAN's structures and spins, at each charge within 0.5 eV of the lowest in r²SCAN. HSE06's and rev-vdW-DF2's formation energies haven't been checked against measurements. HSE06's value rests on elemental Ru, and a hybrid is poorly suited to a metal with partly filled d bands.", "r²SCAN+rVV10": {"program": "VASP, shifted towards our DFT code", "charge": 1, "energy_eV": 2.49}, "HSE06": {"program": "our DFT code", "charge": 1, "energy_eV": 1.77, "by_charge_with_fermi_level_at_valence_band_top_eV": {"+1": 1.37, "0": 1.86}}, "rev-vdW-DF2": {"program": "VASP, shifted towards our DFT code", "charge": 1, "energy_eV": 2.58}, "agreement": {"on_the_sign": "they agree", "spread_eV": 0.81, "spread_as_percent_of_the_mean_size": 36}}, "explaining_quantities": {"about": "These are for the first supercell, and the charges that came out stable, except those whose energy is only an estimate. Each functional relaxes from the last one's structure, and stops once it's predicted to gain under 8 meV more (16 in r²SCAN, after its first step), so distances may be a few hundredths of an Å off its own minimum, or still the last one's. One k-point can split bonds that should be equal, by as much as 6% for a soft centre in a narrow gap, and so a splitting of that size doesn't show a real distortion. A guest's move off its site may be false too. Orbitals are Kohn–Sham ones at the supercell's one k-point, which misses the band edges, and count from that functional's own valence-band top with no correction for the cell's charge, so they aren't transition levels. The nearest atoms needn't all be bonded.", "host_band_edges_on_r²SCAN+rVV10's_structure_with_the_mean_potentials_aligned": {"r²SCAN+rVV10": {"valence_band_top_eV": 0.0, "conduction_band_bottom_eV": 0.6}, "HSE06": {"valence_band_top_eV": -0.15, "conduction_band_bottom_eV": 0.66}}, "host_static_permittivity_in_r²SCAN_principal_values": [217.1, 217.1, 217.1], "r²SCAN+rVV10": {"moments_and_shares": "within VASP's atomic spheres", "nearest_atoms_of_the_replaced_atom_Å": {"S": [2.97, 2.97, 2.97, 2.97, 2.97, 2.97]}, "by_charge": {"+3": {"nearest_atoms_Å": {"S": [2.43, 2.43, 2.47, 2.47, 2.47, 2.47]}, "guest_off_its_site_Å": 0.0, "largest_move_of_a_host_atom_Å": 0.54, "the_cell's_moment_μB": 3, "moment_on_the_guest_μB": 1.43, "highest_filled_orbital": {"eV": -0.33, "percent_on_the_guest": 8}, "lowest_empty_orbital": {"eV": -0.02, "percent_on_the_guest": 64}}, "+2": {"nearest_atoms_Å": {"S": [2.46, 2.46, 2.47, 2.47, 2.48, 2.48]}, "guest_off_its_site_Å": 0.01, "largest_move_of_a_host_atom_Å": 0.52, "the_cell's_moment_μB": 2, "moment_on_the_guest_μB": 1.13, "highest_filled_orbital": {"eV": -0.19, "percent_on_the_guest": 61}, "lowest_empty_orbital": {"eV": 0.15, "percent_on_the_guest": 58}}, "+1": {"nearest_atoms_Å": {"S": [2.47, 2.47, 2.5, 2.52, 2.52, 2.54]}, "guest_off_its_site_Å": 0.02, "largest_move_of_a_host_atom_Å": 0.52, "the_cell's_moment_μB": 1, "moment_on_the_guest_μB": 0.72, "highest_filled_orbital": {"eV": 0.05, "percent_on_the_guest": 57}, "lowest_empty_orbital": {"eV": 0.48, "percent_on_the_guest": 72}}, "0": {"nearest_atoms_Å": {"S": [2.46, 2.46, 2.46, 2.53, 2.62, 2.62]}, "guest_off_its_site_Å": 0.01, "largest_move_of_a_host_atom_Å": 0.53, "the_cell's_moment_μB": 0, "highest_filled_orbital": {"eV": 0.37, "percent_on_the_guest": 72}, "lowest_empty_orbital": {"eV": 0.94, "percent_on_the_guest": 14}}}}, "HSE06": {"moments_and_shares": "Hirshfeld's and Voronoi's, in our DFT code", "nearest_atoms_of_the_replaced_atom_Å": {"S": [2.97, 2.97, 2.97, 2.97, 2.97, 2.97]}, "by_charge": {"+1": {"nearest_atoms_Å": {"S": [2.45, 2.45, 2.47, 2.48, 2.48, 2.5]}, "guest_off_its_site_Å": 0.03, "largest_move_of_a_host_atom_Å": 0.54, "the_cell's_moment_μB": 1, "moment_on_the_guest_μB": 0.76, "highest_filled_orbital": {"eV": -0.24, "percent_on_the_guest": 20}, "lowest_empty_orbital": {"eV": 1.05, "percent_on_the_guest": 50}}, "0": {"nearest_atoms_Å": {"S": [2.46, 2.47, 2.47, 2.52, 2.61, 2.62]}, "guest_off_its_site_Å": 0.03, "largest_move_of_a_host_atom_Å": 0.54, "the_cell's_moment_μB": 0, "highest_filled_orbital": {"eV": 0.01, "percent_on_the_guest": 41}, "lowest_empty_orbital": {"eV": 1.21, "percent_on_the_guest": 3}}}}, "DD-RSH-CAM": {"moments_and_shares": "Hirshfeld's and Voronoi's, in our DFT code", "nearest_atoms_of_the_replaced_atom_Å": {"S": [2.97, 2.97, 2.97, 2.97, 2.97, 2.97]}, "by_charge": {"+1": {"nearest_atoms_Å": {"S": [2.45, 2.47, 2.47, 2.48, 2.5, 2.5]}, "guest_off_its_site_Å": 0.04, "largest_move_of_a_host_atom_Å": 0.55, "the_cell's_moment_μB": 1, "moment_on_the_guest_μB": 0.84, "highest_filled_orbital": {"eV": -0.38, "percent_on_the_guest": 11}, "lowest_empty_orbital": {"eV": 0.91, "percent_on_the_guest": 8}}, "0": {"nearest_atoms_Å": {"S": [2.47, 2.48, 2.48, 2.53, 2.62, 2.62]}, "guest_off_its_site_Å": 0.02, "largest_move_of_a_host_atom_Å": 0.53, "the_cell's_moment_μB": 0, "highest_filled_orbital": {"eV": -0.22, "percent_on_the_guest": 27}, "lowest_empty_orbital": {"eV": 1.03, "percent_on_the_guest": 3}}}}}, "structure": {"host": {"relaxed_in": "r²SCAN+rVV10", "relaxed_by": "our DFT code", "cell": {"a": 5.942}, "sites": [["Pb", "4a", 0, 0, 0], ["S", "4b", 0.5, 0.5, 0.5]], "starting_structure": "a measured one from the Crystallography Open Database"}, "defect_in_r²SCAN+rVV10": {"supercell_vectors_Å": [[8.913, 0.0, -8.913], [0.0, 8.913, -8.913], [8.913, 8.913, 0.0]], "the_16_nearest_atoms_from_the_guest_by_charge_Å": {"+3": [["S", 0.0, 2.43, 0.0], ["S", 0.0, -2.43, 0.0], ["S", -2.47, 0.0, 0.0], ["S", 0.0, 0.0, 2.47], ["S", 2.47, 0.0, 0.0], ["S", 0.0, 0.0, -2.47], ["Pb", 0.01, -2.94, -2.94], ["Pb", -2.95, -2.94, 0.01], ["Pb", 0.0, 2.94, 2.95], ["Pb", 2.95, 2.94, 0.0], ["Pb", 0.0, 2.95, -2.96], ["Pb", -2.96, 2.95, 0.0], ["Pb", 0.01, -2.94, 2.96], ["Pb", 2.96, -2.94, 0.01], ["Pb", -2.95, 0.0, -2.95], ["Pb", 2.96, 0.0, 2.96]], "+2": [["S", 0.0, 2.46, 0.01], ["S", -0.01, -2.46, 0.0], ["S", -0.01, 0.0, 2.47], ["S", -2.47, 0.0, 0.01], ["S", 2.48, 0.0, 0.0], ["S", 0.0, 0.0, -2.48], ["Pb", 0.01, -2.94, -2.92], ["Pb", 2.92, 2.95, -0.01], ["Pb", -2.93, -2.94, 0.02], ["Pb", -0.01, 2.95, 2.93], ["Pb", 0.0, 2.95, -2.93], ["Pb", 2.93, -2.95, 0.0], ["Pb", -2.93, 2.95, 0.01], ["Pb", 0.0, -2.95, 2.94], ["Pb", -2.95, 0.01, -2.95], ["Pb", 2.95, 0.0, 2.95]], "+1": [["S", 2.47, 0.0, -0.01], ["S", 0.0, 0.0, 2.47], ["S", -0.01, 2.5, -0.01], ["S", -0.01, -0.02, -2.52], ["S", -2.52, -0.02, -0.01], ["S", -0.02, -2.54, -0.03], ["Pb", -2.85, -2.94, 0.05], ["Pb", -2.89, 0.01, -2.89], ["Pb", 0.06, -2.94, -2.85], ["Pb", -2.83, 2.98, 0.05], ["Pb", 0.06, 2.98, -2.83], ["Pb", -2.88, 0.02, 2.99], ["Pb", 3.01, 0.02, -2.89], ["Pb", 0.07, -2.92, 2.99], ["Pb", 3.0, -2.92, 0.07], ["Pb", 0.07, 2.98, 2.97]], "0": [["S", -0.02, -0.01, 2.46], ["S", -0.03, 2.46, -0.03], ["S", 2.46, -0.01, -0.01], ["S", -0.05, -2.53, -0.04], ["S", -2.62, -0.02, -0.07], ["S", -0.07, -0.01, -2.62], ["Pb", -2.85, -2.91, 0.04], ["Pb", 0.04, -2.91, -2.85], ["Pb", -2.83, 2.96, 0.04], ["Pb", 0.04, 2.96, -2.83], ["Pb", -2.9, 0.02, -2.9], ["Pb", -2.85, 0.02, 2.97], ["Pb", 2.97, 0.02, -2.86], ["Pb", 0.07, -2.89, 2.99], ["Pb", 2.99, -2.89, 0.07], ["Pb", 0.07, 2.95, 2.97]]}}}, "notes": {"on all the methods": ["Charges from +4 to −4 were calculated, in a supercell of 54 atoms whose images lie 12.6 Å apart. There, at one mean-value k-point, away from Γ, VASP relaxed 100 defect structures with PBEsol, and then, with r²SCAN+rVV10, the best at each charge that the defect held. A relaxation stops, often at its first step in the second functional, once it is predicted to gain under 4 meV more in the first or 8 meV in the second (16 after its first step), and that gain is counted. One that runs out of steps may have up to 50 meV left. The size correction (after Kumagai and Oba) uses a static permittivity of over 200. Of the structures in PBEsol, 60 began from random distortions, at charges of +3, +2, +1, 0, −1, −2 and −3, and six of these came to no usable end. Where PBEsol left other forms near the best there, the lowest few were relaxed in r²SCAN+rVV10 too. Last, five in PBEsol began from the best structure of a nearby charge. That stage found no clearly lower state that is counted.", "An electron that might trap itself beside it wasn't sought.", "Only the nearest neighbours are listed, so longer bonds may be left out.", "Every value leaves out spin–orbit coupling, which in r²SCAN+rVV10 narrows the host's gap by 0.48 eV (82%).", "The host was relaxed with its symmetry kept. On a coarser k-mesh that both codes took, VASP's gap with the supercell's PAW files differs from our DFT code's in HSE06 by +0.011 eV (+1.4%), and in DD-RSH-CAM by +0.051 eV (+8.7%). The conduction-band bottom is set by our DFT code's gap, so depths below it from VASP's cells would change by as much against VASP's own.", "DD-RSH-CAM's share of exact exchange comes from the electronic permittivity in r²SCAN, and wasn't made self-consistent. Fitted to the screening in the random-phase approximation on r²SCAN's bands, its inverse range is 1.22 Å⁻¹.", "Spin–orbit coupling closes the host's gap in r²SCAN, or nearly does, and may invert its bands, so that gap's change may understate how far the edges move.", "The search can still miss a lower structure. In 91 settled defects of a random sample, twelve further random starting structures at each charge that they held lowered the least energy at some Fermi level by over 0.1 eV in 11, in r²SCAN's first supercell. The median of those falls was 0.4 eV (17% of the gap), and the largest 1.9 eV. Counting unstable charges too, 27 of 424 states fell by over 0.1 eV. This record's values include no such further random structures.", "To scale any error here, 0.1 eV is 12% of this crystal's gap in HSE06. The tests and other runs of ours that the methods' notes cite mostly used earlier builds of the programs."], "on r²SCAN+rVV10": ["Aligned by the mean electrostatic potential, HSE06's valence-band top lies 0.15 eV below r²SCAN+rVV10's, and its conduction-band bottom 0.06 eV above r²SCAN+rVV10's, whose gap is 0.60 eV with the supercell's settings. Unless it is said below, a deep level stays put while those edges move, so its depth changes by that edge's shift.", "With r²SCAN+rVV10, VASP also relaxed the states that are stable or nearly so in a larger supercell, of 128 atoms whose images lie 16.8 Å apart, and corrected them likewise. That changed their energies by +0.04 eV at +3, +0.04 eV at +2, +0.04 eV at +1, +0.05 eV at +1 with the hole trapped, +0.06 eV at 0 and +0.21 eV at −2. In that cell they and the perfect crystal were last relaxed with four k-points in place of one, which by itself changed their energies by up to 0.07 eV, except that a state with a trapped or a widely spread carrier kept one, and takes that change from a state without it. The results include those changes, while the structures and the relaxation that follows a capture are the first cell's. Any other charge takes the change of the nearest one that was repeated without a trapped carrier. Counting from the valence-band top, the first cell alone gave (+3/+2) at 0.02 eV; (+2/+1) at 0.22 eV; (+1/0) at 0.55 eV.", "No negative state was found to be stable in the gap (though the crossing (0/−2) lies only 0.15 eV inside the conduction band).", "At a charge of 0, it has 6 S at 2.46 to 2.62 Å, where Pb had 6 S at 2.97 Å. At a charge of +1, with one unpaired electron and 76% of the atoms' spin on one Ru, it has 6 S at 2.47 to 2.54 Å, where Pb had 6 S at 2.97 Å. At a charge of +2, with two unpaired electrons and 65% of the atoms' spin on one Ru, it has 6 S at 2.47 Å, where Pb had 6 S at 2.97 Å. At a charge of +3, with three unpaired electrons and 56% of the atoms' spin on one Ru, it has 6 S at 2.43 to 2.47 Å, where Pb had 6 S at 2.97 Å.", "At a charge of −4 it or the atoms near it can rearrange, but the best such structure that was found misses being stable by 0.79 eV where it comes nearest: it has 3 S at 2.34 to 2.44 Å and 1 Pb at 2.83 Å, where Pb had 6 S at 2.97 Å (of which 3 S are now 4.06 to 4.20 Å away), and lies 1.4 Å off the site.", "At a charge of 0 the defect can capture a hole from the valence-band top, which frees 0.58 eV. The atoms then move, by 2.8 amu^½ Å in mass-weighted distance, and give 0.17 eV to phonons, so the emission peaks at 0.40 eV. Of that relaxation, 0.11 eV is the correction for the cell's size, mostly for the ions' polarisation beyond it. The motion and its forces are only those within the cell. They relax too little within the cell for the phonons' energy to be told from noise, but by a classical estimate the band is 0.22 eV wide at half its height at 300 K. As it came, that energy is 20 meV, for a Huang–Rhys factor of 8.6, which is only for information. The two states' parabolas cross 0.24 eV up, which is the classical barrier to capture without light. Any error in HSE06's gap passes into these energies. This isn't the light of a transition within Ru's own d or f shells, which wasn't calculated. With so little relaxation the barrier can't be told from noise either. In our tests of an earlier version of this method in GaN, emission peaks were 0.15 to 0.9 eV too low, or 4 to 26% of its gap.", "Where Ru has a partly filled d or f shell, its levels are less sure, since r²SCAN misplaces such a shell. That near the valence-band top, and at so high a charge, (+3/+2) and (+2/+1) may not lie in the gap at all, given the error of the correction for the cell's size.", "The level (+3/+2) lies inside r²SCAN's own valence band, and would leave the gap if it moved with that edge to HSE06's. The charge +2 is stable by only 0.10 eV, which is within this method's error, so it may not be stable at all.", "The chemical potentials rest on energies at 0 K in r²SCAN+rVV10, by our DFT code, of the elements, the host and any competing phases, each relaxed within its symmetry and searched for lower magnetic states in small cells. Those phases were picked from lists of known and predicted crystals by earlier calculations and learned potentials' estimates, so one may have been missed. Unmeasured cells that seem to be only the host with a little of the guest weren't counted."], "on HSE06": ["Our DFT code then relaxed the perfect cell and ten of the defect's structures in HSE06, on the same lattice but without dispersion forces. The perfect cell's atoms hardly moved. The valence-band top is the perfect cell's highest level, moved by HSE06's step from its k-point to the true top, and the gap of 0.8 eV is HSE06's by our DFT code.", "At each structure's end our DFT code searched for a lower electronic state, with the net spin free. The atoms were held in that search, so it can miss a state that is lower only once they have moved. At a charge of −4 it found a state 0.04 eV lower, with a net moment of 0.0 μB, which isn't counted, since a carrier is in a band or a wide orbital there, which gains too much by exchange with itself in so small a cell.", "With r²SCAN+rVV10, VASP also relaxed the states that are stable or nearly so in a larger supercell, of 128 atoms whose images lie 16.8 Å apart, and corrected them likewise. That changed their energies by +0.04 eV at +3, +0.04 eV at +2, +0.04 eV at +1, +0.06 eV at 0 and +0.21 eV at −2. In that cell they and the perfect crystal were last relaxed with four k-points in place of one, which by itself changed their energies by up to 0.07 eV, except that a state with a trapped or a widely spread carrier kept one, and takes that change from a state without it. HSE06 wasn't run in that cell, and its energies at those charges are given the same changes. Any other charge takes the change of the nearest one that was repeated without a trapped carrier. Where its own hole is spread and not trapped, that state takes the change of the one without it.", "As the Fermi level rises through the gap, the defect's charge goes from +1 to 0. (+1/0) lies 0.49 eV above the valence-band top and 0.32 eV below the conduction-band bottom. No negative state was found to be stable in the gap (though the crossing (0/−1) lies only 0.38 eV inside the conduction band).", "Counting from the valence-band top, the study from r²SCAN+rVV10's energies, in the same gap, has (+3/+2) at 0.03 eV; (+2/+1) at 0.22 eV; (+1/0) at 0.58 eV.", "At a charge of 0, it has 6 S at 2.46 to 2.62 Å, where Pb had 6 S at 2.97 Å. At a charge of +1, with one unpaired electron and 72% of the atoms' spin on one Ru, it has 6 S at 2.45 to 2.50 Å, where Pb had 6 S at 2.97 Å.", "The defect's own relaxation in HSE06 gained 0.03 eV at +3, 0.03 eV at +2, 0.03 eV at +1, 0.02 eV at 0, 0.03 eV at −1, 0.03 eV at −2, 0.05 eV at −3 and 0.04 eV at −4.", "At a charge of 0 the defect can capture a hole from the valence-band top, which frees 0.49 eV. The atoms then move, by 3.0 amu^½ Å in mass-weighted distance, and give 0.21 eV to phonons, so the emission peaks at 0.28 eV. Of that relaxation, 0.11 eV is the correction for the cell's size, mostly for the ions' polarisation beyond it. The motion and its forces are only those within the cell. By the forces that set off that motion, the phonons' mean energy is 23 meV, and so the Huang–Rhys factor is 9.1. That makes the band 0.16 eV wide at half its height in the cold, and 0.25 eV at 300 K. The two states' parabolas cross 0.09 eV up, which is the classical barrier to capture without light. Any error in HSE06's gap passes into these energies. Stiff modes rule the phonons' mean energy, so the Huang–Rhys factor is a lower bound. This isn't the light of a transition within Ru's own d or f shells, which wasn't calculated. This hybrid's light, as it's calculated here, wasn't checked against measurement.", "Where Ru has a partly filled d or f shell, its levels are less sure, since its starting structures and spins come from semilocal functionals, and a hybrid too can misplace such a shell."], "on DD-RSH-CAM": ["Our DFT code then relaxed the perfect cell and ten of the defect's structures in DD-RSH-CAM, on the same lattice but without dispersion forces. The perfect cell's atoms hardly moved. The valence-band top is the perfect cell's highest level, moved by DD-RSH-CAM's step from its k-point to the true top, and the gap of 0.6 eV is DD-RSH-CAM's by our DFT code. DD-RSH-CAM's share of exact exchange falls from 100% at short range to 7% at long range, which is the inverse of the crystal's electronic permittivity, and is half way between at 0.4 Å.", "At each structure's end our DFT code searched for a lower electronic state, with the net spin free. The atoms were held in that search, so it can miss a state that is lower only once they have moved. At a charge of −4 it found a state 0.17 eV lower, with a net moment of 2.0 μB, which isn't counted, since a carrier is in a band or a wide orbital there, which gains too much by exchange with itself in so small a cell.", "With r²SCAN+rVV10, VASP also relaxed the states that are stable or nearly so in a larger supercell, of 128 atoms whose images lie 16.8 Å apart, and corrected them likewise. That changed their energies by +0.04 eV at +3, +0.04 eV at +2, +0.04 eV at +1, +0.06 eV at 0 and +0.21 eV at −2. In that cell they and the perfect crystal were last relaxed with four k-points in place of one, which by itself changed their energies by up to 0.07 eV, except that a state with a trapped or a widely spread carrier kept one, and takes that change from a state without it. DD-RSH-CAM wasn't run in that cell, and its energies at those charges are given the same changes. Any other charge takes the change of the nearest one that was repeated without a trapped carrier. Where its own hole is spread and not trapped, that state takes the change of the one without it.", "As the Fermi level rises through the gap, the defect's charge goes from +1 to 0. (+1/0) lies 0.35 eV above the valence-band top and 0.24 eV below the conduction-band bottom. No negative state was found to be stable in the gap (though the crossing (0/−1) lies only 0.31 eV inside the conduction band).", "Counting from the valence-band top, the study from r²SCAN+rVV10's energies, in HSE06's gap of 0.8 eV, has (+3/+2) at 0.03 eV; (+2/+1) at 0.22 eV; (+1/0) at 0.58 eV. That puts (+3/+2) 0.78 eV, (+2/+1) 0.58 eV and (+1/0) 0.23 eV below HSE06's conduction-band bottom.", "At a charge of 0, it has 6 S at 2.47 to 2.62 Å, where Pb had 6 S at 2.97 Å. At a charge of +1, with one unpaired electron and 83% of the atoms' spin on one Ru, it has 6 S at 2.45 to 2.50 Å, where Pb had 6 S at 2.97 Å.", "In DD-RSH-CAM some of the charge is in a band at a charge of −3, so that state is left out.", "The defect's own relaxation in DD-RSH-CAM gained 0.02 eV at +3, 0.03 eV at +2, 0.04 eV at +1, 0.02 eV at 0, 0.05 eV at −1, 0.03 eV at −2 and 0.04 eV at −4.", "At a charge of 0 the defect can capture a hole from the valence-band top, which frees 0.35 eV. The atoms then move, by 2.7 amu^½ Å in mass-weighted distance, and give 0.21 eV to phonons, so the emission peaks at 0.14 eV. Of that relaxation, 0.11 eV is the correction for the cell's size, mostly for the ions' polarisation beyond it. The motion and its forces are only those within the cell. By the forces that set off that motion, the phonons' mean energy is 23 meV, and so the Huang–Rhys factor is 8.9. That makes the band 0.16 eV wide at half its height in the cold, and 0.25 eV at 300 K. The two states' parabolas cross 0.02 eV up, which is the classical barrier to capture without light. Any error in DD-RSH-CAM's gap passes into these energies. Stiff modes rule the phonons' mean energy, so the Huang–Rhys factor is a lower bound. This isn't the light of a transition within Ru's own d or f shells, which wasn't calculated. By these energies so much of what the capture frees goes to phonons that it would hardly give light, so its peak and width are only for information. This hybrid's light, as it's calculated here, wasn't checked against measurement.", "Where Ru has a partly filled d or f shell, its levels are less sure, since its starting structures and spins come from semilocal functionals, and a hybrid too can misplace such a shell."]}, "run_times": ["HSE06 single point, with a search for lower states, in our DFT code, 2 runs (54 atoms): 403 to 1,502 s each on 8 vCPUs (AMD EPYC, Intel Xeon).", "HSE06 relaxation, with a search for lower states, in our DFT code, 11 runs (54 atoms): 96 to 3,655 s each on 8 vCPUs (AMD EPYC, Intel Xeon).", "HSE06 band edges of the host in our DFT code (2 atoms): 17 s on 16 vCPUs (AMD EPYC).", "DD-RSH-CAM single point, with a search for lower states, in our DFT code, 2 runs (54 atoms): 337 to 818 s each on 8 vCPUs (AMD EPYC, Intel Xeon).", "DD-RSH-CAM relaxation, with a search for lower states, in our DFT code, 11 runs (54 atoms): 187 to 5,327 s each on 8 vCPUs (AMD EPYC, Intel Xeon).", "DD-RSH-CAM band edges of the host in our DFT code (2 atoms): 12 s on 16 vCPUs (Intel Xeon).", "HSE06 single point of a reference in our DFT code, 2 runs (1 to 2 atoms): 21 to 35 s each on 8 vCPUs (AMD EPYC).", "r²SCAN+rVV10 single point, with a search for lower states, in our DFT code, 5 runs (54 atoms): 86 to 473 s each on 8 vCPUs (AMD EPYC, Intel Xeon).", "r²SCAN+rVV10 single point of a reference in our DFT code, 2 runs (1 to 2 atoms): 4 s each on 8 vCPUs (AMD EPYC).", "G₀W₀ of the host in our DFT code (2 atoms): 8 s on 16 vCPUs (AMD EPYC).", "G₀W₀ of a doped supercell in our DFT code (54 atoms): 205 s on 16 vCPUs (Intel Xeon)."]}